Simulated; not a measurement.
{"formula": "NbSiAs", "space_group": "P4/nmm", "property": "dilute substitutional solute", "of": {"solute": "Ga"}, "method": {"name": "r²SCAN supercell, relaxed in a fixed cell and corrected for its strain", "program": "dft", "known_error": "In pure non-magnetic metals, plain r²SCAN missed 22 measured heats of solution by 0.13 eV on average and up to 0.5, 32 changes of volume by 0.6 Å³ and up to 3.8, with transition metals' the worst, and 18 bindings with a vacancy by 0.07 eV and up to 0.2, and all three heats at saturation were 0.3 to 0.7 eV too high; no compound was checked."}, "notes": ["One atom of Ga took the place of one of Si or As or Nb in a supercell of 48 atoms that repeats every 9.9 Å, and the atoms were relaxed in the fixed cell. Each of three unlike sites was calculated."], "structure": {"origin_choice": 2, "cell": {"a": 3.503, "c": 7.922}, "sites": [["Nb", "2c", 0.25, 0.25, 0.2542], ["Si", "2a", 0.75, 0.25, 0], ["As", "2c", 0.25, 0.25, 0.6134]], "relaxed_in": "r²SCAN", "starting_structure": "a measured one from the Crystallography Open Database"}, "values": {"replaces": "Si", "heat_of_solution_from_its_element_eV": -0.04, "chemical_potential_of_the_replaced_atom_for_that_heat_from_its_element_eV": -0.35, "heat_of_solution_at_saturation_eV": 0.25, "change_of_volume_Å3_per_solute_atom": 1.9}, "ground_state": {"method": "r²SCAN", "program": "dft", "energy_above_hull_meV_per_atom": 0, "magnetic_order": "none"}, "notes_on_the_results": {"notes": ["Its heat of solution on Si is −0.04 eV, counted from α-Ga (space group Cmce), so dissolving it gives off heat. That is for the growth of the host that favours the solute most, with a chemical potential, counted from the element at 0 K, of −0.35 eV for Si, in equilibrium with solid NbAs from the Materials Project. The heat would be 0.02 eV on As and 2.74 eV on Nb, in the growth that favours each. So those differences needn't be site preferences. The Ga prefers the site of Si to that of As by 0.45 eV where the host is grown poorest in Si or Nb, and the site of Si to that of As by 0.01 eV where it is poorest in As. At saturation the heat on Si is 0.25 eV, with chemical potentials, counted from the elements at 0 K, of −0.29 eV for Ga and −0.35 eV for Si, in equilibrium with solid GaAs from the Materials Project, solid NbAs from the Materials Project and solid Nb₅Si₃ from the Materials Project. The higher the heat at saturation, the less dissolves.", "With the Ga on Si, relaxing moves the nearest atoms: 4 Si by 0.01 Å outwards; 4 Nb by 0.04 Å outwards. The Ga stays on the site, and as nearest neighbours has 4 Si at 2.48 Å and 4 Nb at 2.71 Å. By the cell's stress and the host's bulk modulus, each atom of Ga would swell the crystal by 1.9 Å³, or 12% of a mean atom's volume. This state has no moments, and no run started with one on the solute.", "On As the Ga would change the volume by −0.6 Å³, and has 5 Nb at 2.73 to 2.89 Å and 4 As at 3.00 Å. On Nb it would change the volume by +3.9 Å³, and has 5 As at 2.69 to 2.75 Å and 4 Si at 2.78 Å.", "No site between the atoms was calculated. Each cell was relaxed again after the Ga had been pushed 0.3 Å off its place, so that no symmetry could hold it. That gained no more than 0.02 eV. A lower form may still have been missed. Zero-point motion and the entropy of vibrations are left out."]}, "run_times": {"this_property": ["Choice of a supercell: 3 s on 16 vCPUs (AMD EPYC).", "r²SCAN single point, 3 runs (6 atoms, 1,600 k-points): 13 to 16 s each on 4 vCPUs (AMD EPYC), summing to 44 s.", "r²SCAN single point, 6 runs (48 atoms): from 21 s (3×3×3 k-mesh, spin-polarised) to 56 s (200 k-points) on 16 vCPUs (AMD EPYC), summing to 3.4 min.", "r²SCAN relaxation in a fixed cell, 9 runs (48 atoms, 3×3×3 k-mesh): from 19 s (4 steps) to 58 s (7 steps) on 16 vCPUs (AMD EPYC), summing to 4.7 min.", "Together these used 2.2 vCPU-hours.", "Its runs, timed or not, include those on the perfect crystal, but not any shared ones behind its elements' energies and its competing phases."]}}